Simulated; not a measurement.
{"series": "Ions by the loss of X from Al(NHMe)X2, in the gas", "what_changes": "the ligand X", "about": "These values are gathered from the members' own records, and the series may have further members that aren't given here. A pair of members is compared in the methods that have both. The methods disagree on it if two put it in opposite orders, each by more than any stated margin, and it's otherwise too close to tell if one is within that margin. Signs are counted likewise. A percentage is null where the mean size is within the margin. Agreement between methods doesn't show that they're right.", "quantities": [{"quantity": "the threshold at 0 K of dissociative attachment, with the electron on what is lost, in eV", "methods_and_checks": ["A threshold is the least energy that an electron has to bring for the parts at rest, with no barrier or resonance calculated, and a negative one means that the step gives out energy. Single points in PySCF, in a triple-zeta basis with diffuse functions (quadruple zeta for CCSD(T)), on ωB97X-D3(BJ) structures, with a shared spin–orbit shift and, unless the value is vertical, zero-point energy. A member may never have been made. Each ion has the lowest form that any start reached. Other isomers weren't searched for, and may lie lower. Thresholds of attachment aren't checked against measurements."], "members": [{"member": "e⁻ + AlH2(NHMe) → AlH(NHMe) + H⁻ (X = H)", "ωB97M-V": 2.96, "PBE0-D3(BJ)": 2.85, "r²SCAN-D4": 2.78, "B2GP-PLYP-D3(BJ)": 3.06, "CCSD(T)": 2.93}, {"member": "e⁻ + AlMe2(NHMe) → AlMe(NHMe) + CH3⁻ (X = Me)", "ωB97M-V": 3.63, "PBE0-D3(BJ)": 3.49, "r²SCAN-D4": 3.41, "B2GP-PLYP-D3(BJ)": 3.53, "CCSD(T)": 3.51}, {"member": "e⁻ + AlCl2(NHMe) → AlCl(NHMe) + Cl⁻ (X = Cl)", "ωB97M-V": 1.6, "PBE0-D3(BJ)": 1.44, "r²SCAN-D4": 1.43, "B2GP-PLYP-D3(BJ)": 1.53, "CCSD(T)": 1.58}], "agreement": {"margin": 0.05, "all methods": {"on_each_member's_sign": {"agree": 3, "disagree": 0}, "on_each_pair's_order": {"agree": 3, "disagree": 0}}, "PBE0-D3(BJ) against ωB97M-V": {"on_each_member's_sign": {"agree": 3, "disagree": 0}, "on_each_pair's_order": {"agree": 3, "disagree": 0}, "mean_difference": -0.137, "mean_absolute_difference_as_percent_of_the_mean_size": 5.0, "mean_absolute_difference_in_changes_between_members_as_percent_of_their_mean_size": 2.5}, "r²SCAN-D4 against ωB97M-V": {"on_each_member's_sign": {"agree": 3, "disagree": 0}, "on_each_pair's_order": {"agree": 3, "disagree": 0}, "mean_difference": -0.19, "mean_absolute_difference_as_percent_of_the_mean_size": 7.0, "mean_absolute_difference_in_changes_between_members_as_percent_of_their_mean_size": 2.5}, "B2GP-PLYP-D3(BJ) against ωB97M-V": {"on_each_member's_sign": {"agree": 3, "disagree": 0}, "on_each_pair's_order": {"agree": 3, "disagree": 0}, "mean_difference": -0.0233, "mean_absolute_difference_as_percent_of_the_mean_size": 3.3, "mean_absolute_difference_in_changes_between_members_as_percent_of_their_mean_size": 9.9}, "CCSD(T) against ωB97M-V": {"on_each_member's_sign": {"agree": 3, "disagree": 0}, "on_each_pair's_order": {"agree": 3, "disagree": 0}, "mean_difference": -0.0567, "mean_absolute_difference_as_percent_of_the_mean_size": 2.1, "mean_absolute_difference_in_changes_between_members_as_percent_of_their_mean_size": 4.9}}}, {"quantity": "the threshold at 0 K of dissociative ionisation, in eV", "methods_and_checks": ["A threshold is the least energy that an electron has to bring for the parts at rest, with no barrier or resonance calculated, and a negative one means that the step gives out energy. Single points in PySCF, in a triple-zeta basis with diffuse functions (quadruple zeta for CCSD(T)), on ωB97X-D3(BJ) structures, with a shared spin–orbit shift and, unless the value is vertical, zero-point energy. A member may never have been made. Each ion has the lowest form that any start reached. Other isomers weren't searched for, and may lie lower. The check that follows covers only the members that are marked as within it. On 16 measured thresholds of dissociative ionisation (of halomethanes, three hydrides and three carbonyls), ωB97M-V is off by a mean of 0.25 eV (2.1%), which passes the limit of 3% that was set beforehand, as do its trends."], "members": [{"member": "e⁻ + AlH2(NHMe) → AlH(NHMe)⁺ + H + 2 e⁻ (X = H)", "ωB97M-V": 10.33, "PBE0-D3(BJ)": 10.28, "r²SCAN-D4": 10.38, "B2GP-PLYP-D3(BJ)": 10.27, "CCSD(T)": 10.4}, {"member": "e⁻ + AlMe2(NHMe) → AlMe(NHMe)⁺ + CH3 + 2 e⁻ (X = Me)", "ωB97M-V": 9.85, "PBE0-D3(BJ)": 9.8, "r²SCAN-D4": 9.73, "B2GP-PLYP-D3(BJ)": 9.75, "CCSD(T)": 9.9}, {"member": "e⁻ + AlCl2(NHMe) → AlCl(NHMe)⁺ + Cl + 2 e⁻ (X = Cl)", "ωB97M-V": 12.25, "PBE0-D3(BJ)": 12.24, "r²SCAN-D4": 12.33, "B2GP-PLYP-D3(BJ)": 12.19, "CCSD(T)": 12.29}], "agreement": {"margin": 0.05, "all methods": {"on_each_member's_sign": {"agree": 3, "disagree": 0}, "on_each_pair's_order": {"agree": 3, "disagree": 0}}, "PBE0-D3(BJ) against ωB97M-V": {"on_each_member's_sign": {"agree": 3, "disagree": 0}, "on_each_pair's_order": {"agree": 3, "disagree": 0}, "mean_difference": -0.0367, "mean_absolute_difference_as_percent_of_the_mean_size": 0.3, "mean_absolute_difference_in_changes_between_members_as_percent_of_their_mean_size": 1.7}, "r²SCAN-D4 against ωB97M-V": {"on_each_member's_sign": {"agree": 3, "disagree": 0}, "on_each_pair's_order": {"agree": 3, "disagree": 0}, "mean_difference": 0.00333, "mean_absolute_difference_as_percent_of_the_mean_size": 0.8, "mean_absolute_difference_in_changes_between_members_as_percent_of_their_mean_size": 8.3}, "B2GP-PLYP-D3(BJ) against ωB97M-V": {"on_each_member's_sign": {"agree": 3, "disagree": 0}, "on_each_pair's_order": {"agree": 3, "disagree": 0}, "mean_difference": -0.0733, "mean_absolute_difference_as_percent_of_the_mean_size": 0.7, "mean_absolute_difference_in_changes_between_members_as_percent_of_their_mean_size": 1.7}, "CCSD(T) against ωB97M-V": {"on_each_member's_sign": {"agree": 3, "disagree": 0}, "on_each_pair's_order": {"agree": 3, "disagree": 0}, "mean_difference": 0.0533, "mean_absolute_difference_as_percent_of_the_mean_size": 0.5, "mean_absolute_difference_in_changes_between_members_as_percent_of_their_mean_size": 1.3}}}, {"quantity": "the threshold at 0 K of dissociative attachment, with the electron on what remains, in eV", "methods_and_checks": ["A threshold is the least energy that an electron has to bring for the parts at rest, with no barrier or resonance calculated, and a negative one means that the step gives out energy. Single points in PySCF, in a triple-zeta basis with diffuse functions (quadruple zeta for CCSD(T)), on ωB97X-D3(BJ) structures, with a shared spin–orbit shift and, unless the value is vertical, zero-point energy. A member may never have been made. Each ion has the lowest form that any start reached. Other isomers weren't searched for, and may lie lower. Thresholds of attachment aren't checked against measurements."], "members": [{"member": "e⁻ + AlH2(NHMe) → AlH(NHMe)⁻ + H (X = H)", "ωB97M-V": 2.64, "PBE0-D3(BJ)": 2.5, "r²SCAN-D4": 2.6, "B2GP-PLYP-D3(BJ)": 2.68, "CCSD(T)": 2.61}, {"member": "e⁻ + AlMe2(NHMe) → AlMe(NHMe)⁻ + CH3 (X = Me)", "ωB97M-V": 2.65, "PBE0-D3(BJ)": 2.54, "r²SCAN-D4": 2.46, "B2GP-PLYP-D3(BJ)": 2.6, "CCSD(T)": 2.53}, {"member": "e⁻ + AlCl2(NHMe) → AlCl(NHMe)⁻ + Cl (X = Cl)", "ωB97M-V": 3.37, "PBE0-D3(BJ)": 3.34, "r²SCAN-D4": 3.48, "B2GP-PLYP-D3(BJ)": 3.41, "CCSD(T)": 3.35}], "agreement": {"margin": 0.05, "all methods": {"on_each_member's_sign": {"agree": 3, "disagree": 0}, "on_each_pair's_order": {"agree": 2, "disagree": 0, "too_close_to_tell": 1}}, "PBE0-D3(BJ) against ωB97M-V": {"on_each_member's_sign": {"agree": 3, "disagree": 0}, "on_each_pair's_order": {"agree": 2, "disagree": 0, "too_close_to_tell": 1}, "mean_difference": -0.0933, "mean_absolute_difference_as_percent_of_the_mean_size": 3.2, "mean_absolute_difference_in_changes_between_members_as_percent_of_their_mean_size": 15.1}, "r²SCAN-D4 against ωB97M-V": {"on_each_member's_sign": {"agree": 3, "disagree": 0}, "on_each_pair's_order": {"agree": 2, "disagree": 0, "too_close_to_tell": 1}, "mean_difference": -0.04, "mean_absolute_difference_as_percent_of_the_mean_size": 3.9, "mean_absolute_difference_in_changes_between_members_as_percent_of_their_mean_size": 41.1}, "B2GP-PLYP-D3(BJ) against ωB97M-V": {"on_each_member's_sign": {"agree": 3, "disagree": 0}, "on_each_pair's_order": {"agree": 2, "disagree": 0, "too_close_to_tell": 1}, "mean_difference": 0.01, "mean_absolute_difference_as_percent_of_the_mean_size": 1.5, "mean_absolute_difference_in_changes_between_members_as_percent_of_their_mean_size": 12.3}, "CCSD(T) against ωB97M-V": {"on_each_member's_sign": {"agree": 3, "disagree": 0}, "on_each_pair's_order": {"agree": 2, "disagree": 0, "too_close_to_tell": 1}, "mean_difference": -0.0567, "mean_absolute_difference_as_percent_of_the_mean_size": 2.0, "mean_absolute_difference_in_changes_between_members_as_percent_of_their_mean_size": 13.7}}}]}